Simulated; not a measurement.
{"formula": "Cd2Re2O7", "space_group": "I-4m2", "property": "sound speeds, the Debye temperature, and rough estimates of the thermal conductivity", "method": {"name": "Christoffel's equation for sound, starting from the crystal as relaxed in vdW-DF2", "program": "VASP 6.6.1", "run_in": "vdW-DF2", "by_quantity": ["Debye temperature, longitudinal speed of sound, transverse speed of sound: vdW-DF2, from the elastic constants"], "in_general": "The elastic constants, from strained cells in the ground state's own method, give the speeds and the Debye temperature. Cahill's model gives the conductivity of a glass, and Slack's formula a rough one for the crystal, with no scattering calculated and the anharmonicity guessed from Poisson's ratio. In our test on 51 measured crystals, with r²SCAN's elastic constants, Slack's was typically off by a factor of 2.6, either way. The ground state's own program gives the stresses. Our own scripts fit the elastic constants to them, and apply the published formulas.", "caveats": ["The ground state's runs didn't search the filling of the open d or f shell, so a state of lower energy, perhaps with a gap, may have been missed."]}, "values": {"longitudinal_sound_speed_of_a_polycrystal_in_km/s": 5.46, "shear_sound_speed_of_a_polycrystal_in_km/s": 2.93, "Debye_mean_of_the_sound_speeds_in_km/s": 3.27, "highest_sound_speed_in_any_direction_in_km/s": 5.54, "lowest_sound_speed_in_any_direction_in_km/s": 2.77, "acoustic_impedance_of_a_polycrystal_in_MRayl": 44.0, "Debye_temperature_from_the_elastic_constants_in_K": 411, "least_lattice_thermal_conductivity_at_300_K_by_Cahill's_model_in_W/(m_K)": 0.99, "lattice_thermal_conductivity_at_300_K_by_Slack's_formula_in_W/(m_K)": null}, "structure": {"cell": {"a": 7.446, "c": 10.547}, "sites": [["Cd", "8i", 0.2381, 0, 0.8624], ["Re", "8i", 0.2517, 0, 0.3766], ["O", "2a", 0, 0, 0], ["O", "2c", 0, 0.5, 0.25], ["O", "4e", 0, 0, 0.2972], ["O", "4f", 0, 0.5, 0.5783], ["O", "8g", 0.3189, 0.3189, 0], ["O", "8h", 0.3018, 0.8018, 0.25]], "relaxed_in": "vdW-DF2", "starting_structure": "a measured one from the Crystallography Open Database"}, "notes_on_the_results": {"notes": ["Sound, from the elastic constants by VASP's vdW-DF2: in a polycrystal 5.46 km/s lengthwise and 2.93 in shear, from a bulk modulus of 148 GPa, a shear modulus of 69.0 GPa and a density of 8.06 g/cm³. Its acoustic impedance is 44.0 MRayl.", "The three waves' speeds in km/s are 5.45, 3.02 and 2.82 along a; 5.42, 3.02 and 3.02 along c. Over all directions they range from 2.77 to 5.54.", "Debye temperature: 411 K, from a mean speed of 3.27 km/s, which is over the single crystal's directions and weights the slowest waves most.", "Cahill's model gives 0.99 W/(m K) at 300 K for the conductivity that its lattice would have as a glass, which is roughly the least that it could have.", "In vdW-DF2 it is a metal, whose electrons carry and scatter heat, so Slack's estimate is left out."]}, "run_times": {"this_calculation": ["The learned potential PET-OMat, finite-difference Hessian to precondition DFT's relaxation, 6 runs (44 atoms): 15 to 22 s each on 4 vCPUs (AMD EPYC), summing to 1.9 min.", "VASP, vdW-DF2 relaxation in a fixed cell for the elastic constants, 5 runs (44 atoms, 245 k-points, spin-polarised): from 87 min (3 steps) to 18 h (8 steps) on 32 vCPUs, summing to 38 h.", "VASP, vdW-DF2 relaxation in a fixed cell for the elastic constants, unfinished (44 atoms, 245 k-points, spin-polarised): 5.0 h on 32 vCPUs (AMD EPYC).", "Together these used 1384 vCPU-hours."]}}